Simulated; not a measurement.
{"series": "Selective deposition: SiH(NMe₂)₃ [tris(dimethylamino)silane], after BuSH [butanethiol], on two surfaces. The first is each member in turn, and the second is amorphous SiO₂ with 4.1 OH per nm²", "what_changes": "the first surface", "about": "These values are gathered from the members' own records, and the series may have further members that aren't given here. A pair of members is compared in the methods that have both. The methods disagree on it if two put it in opposite orders, each by more than any stated margin, and it's otherwise too close to tell if one is within that margin. Signs are counted likewise. A percentage is null where the mean size is within the margin. Agreement between methods doesn't show that they're right.", "quantities": [{"quantity": "the inhibitor's binding energy on the first clean surface less that on the second, in eV, which is negative where the first binds it more strongly", "methods_and_checks": ["Plane-wave PAW DFT, on periodic slabs. Learned potentials quenched any glass and proposed the poses and paths, and r²SCAN+rVV10 refined the lowest, so it gives the structures, bond lengths and charges. The other functionals' energies are single points on those structures, with hybrids only where the slab has a gap. A lower pose or path may exist, and only a few sorts of first reaction were searched. This method's transition states missed our check against measurements: r²SCAN+rVV10 put 18 of 19, mostly of small molecules on silicon and metals, lower against the gas than experiments do, and was off by 0.38 eV on average (76% of their mean size, or 3.7 decades in a rate at 250 °C), and rev-vdW-DF2 by 0.30 eV (59%). A second check judged r²SCAN+rVV10's mean errors by pass marks that we fixed beforehand. Its measurements are mostly of small molecules, and its desorptions mostly of weakly bound ones, near 200 K. The 55 free-energy barriers to desorption from metals were 22% off, mostly too high, which passes, but is no better than guessing one value for all (rev-vdW-DF2 was 30% off, mostly too low, and misses). Without Au and Ag r²SCAN+rVV10's error is 32%, which would miss. The 31 on bare oxides and graphite were 18% off, which passes (rev-vdW-DF2 was 29% off, and misses). The 20 prefactors of desorption were 1.5 decades off, mostly too high, which only just passes, but is no better than guessing one value for all. The 16 free-energy barriers to a first reaction on metals were 26% off, mostly too low, which misses (rev-vdW-DF2 was 26% off, mostly too low, and misses). The 14 free-energy barriers to a layer's decomposition on metals were 51% off, mostly too high, which misses, and is no better than guessing one value for all (rev-vdW-DF2 was 50% off, and misses). The worst was four times too high, in a perfect layer that left its fragments no free site, and 3 more layers gave no value. The 10 chances that a precursor reacts at a collision were 4.2 decades off, too high in 8, which misses, and is no better than guessing one value for all (rev-vdW-DF2 was 4.0 decades off, too high in 8, and misses). About half of those references are our estimates from the dose that saturates a face, whereas the calculation is for its best site. The 12 chances that H₂ or CH₄ reacts at a collision with a metal were 1.6 decades off, too high in 12, which passes (rev-vdW-DF2 was 1.0 decades off, too high in 10, and passes). The 43 full layers' densities were 27% off, which misses. On metals the outcome was right for 42 of 43 molecules that react on heating, and 18 of 27 that leave whole, which misses. Another 5 of its slowest cases hadn't ended. No rate was checked for a precursor of Mo, Ru or Hf, on a native oxide, or for any precursor on a layer. These are calculated steps on ideal slabs, and no forecast of whether or where a film grows, even where the methods agree. A rule that we built on such steps called 22 of 50 published cases of selective deposition rightly (44%), where always saying “no selectivity” gets 25."], "members": [{"member": "bare Cu(111)", "r²SCAN+rVV10": -0.2, "rev-vdW-DF2": -0.01, "optB88-vdW": 0.15}, {"member": "bare Ru(0001)", "r²SCAN+rVV10": -1.14, "rev-vdW-DF2": -0.87, "optB88-vdW": -0.57}, {"member": "bare W(110)", "r²SCAN+rVV10": -1.22, "rev-vdW-DF2": -0.97, "optB88-vdW": -0.68}], "agreement": {"margin": 0.05, "all methods": {"on_each_member's_sign": {"agree": 2, "disagree": 1}, "on_each_pair's_order": {"agree": 3, "disagree": 0}}, "rev-vdW-DF2 against r²SCAN+rVV10": {"on_each_member's_sign": {"agree": 2, "disagree": 0, "too_close_to_tell": 1}, "on_each_pair's_order": {"agree": 3, "disagree": 0}, "mean_difference": 0.237, "mean_absolute_difference_as_percent_of_the_mean_size": 27.7, "mean_absolute_difference_in_changes_between_members_as_percent_of_their_mean_size": 7.8}, "optB88-vdW against r²SCAN+rVV10": {"on_each_member's_sign": {"agree": 2, "disagree": 1}, "on_each_pair's_order": {"agree": 3, "disagree": 0}, "mean_difference": 0.487, "mean_absolute_difference_as_percent_of_the_mean_size": 57.0, "mean_absolute_difference_in_changes_between_members_as_percent_of_their_mean_size": 21.6}}}]}